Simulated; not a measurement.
{"formula": "YMg3Sn6", "space_group": "P2_1/m", "property": "electric field gradients and quadrupole couplings", "method": {"name": "r²SCAN", "program": "dft", "known_error": "In our tests on 74 crystals, 83 quadrupole couplings of various elements lay typically 10% from the measured ones, and within 25% four times in five, though small ones can be far off."}, "notes": ["The gradients are for atoms at rest. Vzz is the tensor's principal value of largest size. A coupling is the size of eQVzz/h, for the isotope's tabulated quadrupole moment Q (Stone, IAEA, INDC(NDS)-0833, 2021). A site's number counts its element's sites in the structure's order.", "Spin–orbit coupling is left out, which can move the gradients at and beside Sn. In our tests it moved some heavy elements' by next to nothing, and Bi's in Bi₂Se₃ by over half.", "The remaining notes are on the crystal's structure and ground state.", "r²SCAN puts grey tin, the reference for Sn, about 0.1 eV per atom too far below white tin, the metal (against the real difference in Mehl et al., arXiv:2010.07168). So a metal's formation energy can be about 0.1 eV too high for each Sn atom, as our fit to measured intermetallics also finds, with a wide scatter. That changes its energy above the hull only where elemental Sn is a competing phase."], "caution": "Some of these results are doubtful; see the notes after them.", "structure": {"cell": {"a": 10.223, "b": 4.474, "c": 11.248, "beta": 81.36}, "sites": [["Y", "2e", 0.0573, 0.25, 0.3413], ["Mg", "2e", 0.2196, 0.25, 1.0115], ["Mg", "2e", 0.4479, 0.25, 0.5947], ["Mg", "2e", 0.6396, 0.25, 0.1932], ["Sn", "2e", 0.1719, 0.25, 0.715], ["Sn", "2e", 0.3696, 0.25, 0.3404], ["Sn", "2e", 0.5119, 0.25, 0.9106], ["Sn", "2e", 0.7697, 0.25, 0.5085], ["Sn", "2e", 0.7913, 0.25, 0.8191], ["Sn", "2e", 0.9228, 0.25, 0.0958]], "relaxed_in": "r²SCAN", "starting_structure": "a calculated one from the Alexandria database"}, "values": {"sites": {"Y": {"Vzz_1e21_V_per_m2": -2.48, "asymmetry": 0.49}, "Mg1": {"Vzz_1e21_V_per_m2": 0.68, "asymmetry": 0.25, "Vzz_axis": "at 84° to its shortest bond (to Sn)", "isotope": "25Mg", "quadrupole_coupling_size_MHz": 3.26, "highest_NQR_line_MHz": 0.967}, "Mg2": {"Vzz_1e21_V_per_m2": -0.87, "asymmetry": 0.12, "Vzz_axis": "towards a neighbouring Sn", "isotope": "25Mg", "quadrupole_coupling_size_MHz": 4.2, "highest_NQR_line_MHz": 1.26}, "Mg3": {"Vzz_1e21_V_per_m2": 1.07, "asymmetry": 0.82, "Vzz_axis": "at 90° to its shortest bond (to Sn)", "isotope": "25Mg", "quadrupole_coupling_size_MHz": 5.15, "highest_NQR_line_MHz": 1.4}, "Sn1": {"Vzz_1e21_V_per_m2": -16.6, "asymmetry": 0.57}, "Sn2": {"Vzz_1e21_V_per_m2": -17.3, "asymmetry": 0.16}, "Sn3": {"Vzz_1e21_V_per_m2": -9.32, "asymmetry": 0.74}, "Sn4": {"Vzz_1e21_V_per_m2": -13.0, "asymmetry": 0.36}, "Sn5": {"Vzz_1e21_V_per_m2": 27.7, "asymmetry": 0.61}, "Sn6": {"Vzz_1e21_V_per_m2": -14.5, "asymmetry": 0.23}}}, "ground_state": {"method": "r²SCAN", "program": "dft", "energy_above_hull_meV_per_atom": 143, "magnetic_order": "none"}, "notes_on_the_results": {"notes": ["At Y, Sn1, Sn2, Sn3, Sn4, Sn5 and Sn6, a coarser mesh of k-points may change the gradient by up to a quarter, or by 0.04 × 10²¹ V/m² where it is small.", "Where the asymmetry is near 1, Vzz's sign and axis say little.", "The remaining notes are on the crystal's structure and ground state.", "The crystal's relaxation moved far from the starting structure.", "Started from a learned potential's guess instead, DFT relaxes the crystal into another form, with space group P2_1/m and 25.86 Å³ per atom, which is 31 meV per atom lower, and which the energy above the hull doesn't count."]}, "run_times": {"this_property": ["r²SCAN single point with electric field gradients, 2 runs (20 atoms): 45 s (378 k-points) and 62 s (180 k-points) on 16 vCPUs (Intel Xeon)."]}}